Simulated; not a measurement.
{"formula": "Y3Mg3ZnGa2", "space_group": "P-62m", "property": "optical response and colour of a metal", "method": {"name": "r²SCAN", "program": "dft", "known_error": "In our tests on 21 metals, its reflectance near 633 nm missed the measured one by 4 percentage points in the median, but by 19 to 28 in copper, TiN and AuAl₂, and in an earlier test by 38 in VN."}, "notes": ["The spectrum is that of independent particles, without local fields or spin–orbit coupling. The free electrons' damping isn't calculated, but taken as 0.1 eV. The transitions between bands are smeared by 0.1 eV, and their lifetimes, which would smooth peaks and dips, are left out.", "A reflectance is a flat surface's at normal incidence, and the colour is that of its mirror reflection in daylight. They and ε are means over polarisations. The film is free-standing and has that mean ε, and the sunlight is AM1.5G. The sphere is far smaller than the wavelength, and a value for a range is a mean over photon energy.", "The lowest plasmon is taken as the first energy at which ε₁ rises through zero with an ε₂ under 2, or under 5 if that zero is sharp. The strongest peak of energy loss can lie far higher. Over 8 eV ε₁ often grazes zero, so the plasmon can be many eV wide, and another zero could have counted. Its energy hasn't been tested against measurement."], "structure": {"cell": {"a": 7.308, "c": 4.369}, "sites": [["Y", "3f", 0.4233, 0, 0], ["Mg", "3g", 0.757, 0, 0.5], ["Zn", "1a", 0, 0, 0], ["Ga", "2d", "1/3", "2/3", 0.5]], "relaxed_in": "r²SCAN", "starting_structure": "a calculated one from the Open Quantum Materials Database"}, "values": {"unscreened_plasma_energy_of_free_electrons_eV": 2.82, "least_unscreened_plasma_energy_over_polarisations_eV": 1.89, "polarisation_of_plasmon_and_onset": "along c", "lowest_plasmon_eV": 12.89, "interband_onset_eV": null, "reflectance_percent": {"450 nm": 58, "550 nm": 66, "633 nm": 58, "650 nm": 58}, "permittivity_at_633_nm": {"ε1": -1.8, "ε2": 24}, "interband_ε2": {"0.5 eV": 38, "0.75 eV": 34, "1 eV": 39, "1.25 eV": 33, "1.5 eV": 30, "2 eV": 25, "3 eV": 9.0, "5 eV": 6.8}, "plasmonic_quality_−ε1/ε2_at_633_nm": 0.08, "colour_CIELAB": {"L*": 84, "a*": -7, "b*": 5, "C*": 9}, "sunlight_absorbed_by_an_opaque_piece_percent": 39, "daylight_through_a_10_nm_film_percent": 18, "width_of_hyperbolic_range_eV": 0.0, "absorption_of_a_small_sphere_in_water_um2_per_um3": {"400 to 700 nm": 18, "700 to 1350 nm": 4.9}, "mean_interband_ε2_from_800_to_2500_nm": 35}, "ground_state": {"method": "r²SCAN", "program": "dft", "energy_above_hull_meV_per_atom": 0, "magnetic_order": "none"}, "notes_on_the_results": {"notes": ["The free electrons' plasma energy is 2.82 eV (1.9 across c and 4.1 along c). The plasmon is given for light polarised along c, where the crystal conducts best. That polarisation's ε₁ first rises through zero at 1.42 eV, but with an ε₂ of 12 that is too damped to count as a plasmon. The lowest zero that is sharp, or has little loss, is the plasmon at 12.89 eV.", "For light polarised along c, the ε₂ of the transitions between bands is already over 1 at 0.3 eV, the lowest energy that is looked at, so no onset is given. A clear window, in which it stays under 1 just above the plasmon, is looked for only where the plasmon lies under 5 eV.", "At 633 nm, by axis, ε is −4.5 + 27i across c and 3.5 + 20i along c. Depending on the polarisation, it reflects 61% across c and 51% along c, a contrast of 11 points by the unrounded values.", "The absorption of a small sphere of it in water has no strong, clear peak between 0.5 and 5 eV, but rises to 79 μm² per μm³ by 5 eV. The sphere's plasmon needs ε₁ near −3.5 and a small ε₂.", "From 0.3 eV, the lowest energy that is looked at, to 1.42 eV, ε₁ is negative for one polarisation and positive for another, and that is the widest of several such stretches. But to count as hyperbolic it has to be larger in size than ε₂ in both, and no such range is 0.05 eV wide. Within that stretch it comes nearest at 0.48 eV, where ε is 31 + 38i across c and −49 + 59i along c."]}, "run_times": {"this_property": ["r²SCAN single point with independent-particle optics (9 atoms, 360 k-points, 73 empty bands, k·p interpolation between the k-points): 31 min on 4 vCPUs (AMD EPYC)."]}}